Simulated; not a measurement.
{"formula": "FeNiRhZn", "space_group": "F-43m", "property": "magnetic ground state among collinear orders", "method": {"name": "r²SCAN", "program": "dft", "known_error": "On metals of V to Ni other than oxides and halides in our tests, it told rightly whether a magnet has a net moment or is an antiferromagnet in 82 of 96, made strong magnets' net moments 14% too large on average, and gave moments to 13 of 22 that have no magnetic order. Its competing phases and elements may have used any of our builds. Put on one zero, their energies agreed within 0.13 meV per atom in nine of ten, but about one magnetic run in fifty ended in another state."}, "notes": ["The moments are spins alone, and a site's is that within a sphere whose radius is about 0.4 of its atom's shortest bond.", "Moments that are too large can reverse the polarisation's sign, as they do in iron.", "r²SCAN puts the magnetic metals Cr, Fe and Co too low in energy beside many of their compounds, so one that has been made can seem unstable, most of all where that element is among its competing phases.", "In our tests r²SCAN made most magnetic metals' net moments too large, a few by over half. A weak moment can be several times too large, and even a large one may not be real."], "caution": "Some of these results are doubtful; see the notes after them.", "structure": {"cell": {"a": 5.851}, "sites": [["Fe", "4a", 0, 0, 0], ["Ni", "4c", 0.25, 0.25, 0.25], ["Rh", "4d", 0.75, 0.75, 0.75], ["Zn", "4b", 0.5, 0.5, 0.5]], "relaxed_in": "r²SCAN", "starting_structure": "a calculated one from the Alexandria database"}, "values": {"magnetic_order": "ferromagnetic", "kind_of_order_is_decided_in_this_method": true, "net_moment_μB_per_formula_unit": 4.6, "magnetisation_T": 1.07, "site_moments_μB": {"Fe": 3.32, "Ni": 0.79, "Rh": 0.67}, "spin_polarisation_at_fermi_level_percent": -55, "list_of_orders": [{"order": "parallel spins", "energy_meV_per_magnetic_atom": 0}, {"order": "spins opposed in 1/4 of the Fe–Fe pairs at 4.14 Å and half at 5.85 Å", "energy_meV_per_magnetic_atom": 47}, {"order": "spins opposed in 2/3 of the Fe–Fe pairs at 4.14 Å and none at 5.85 Å", "energy_meV_per_magnetic_atom": 92}, {"order": "spins opposed in 2/3 of the Fe–Fe pairs at 4.14 Å and 1/3 at 5.85 Å", "energy_meV_per_magnetic_atom": 98}]}, "ground_state": {"method": "r²SCAN", "program": "dft", "energy_above_hull_meV_per_atom": 26}, "notes_on_the_results": {"notes": ["By their coarse meshes of k-points, the list's energies can be several meV off.", "The polarisation is averaged over about 0.1 eV, and is negative since it favours the minority spin.", "In a separate calculation of its elastic constants at 0 K, a strain lowered the structure's energy, so it came out mechanically unstable. These values are for it undistorted.", "This is the lowest state found from seven collinear starts. The list's distances and energies, per Fe or Ni atom, are from rougher runs with fewer k-points, on the structure relaxed from parallel spins. With the two compared states relaxed and with the full k-points, the best other state of short period (spins opposed in 2/3 of the pairs at 4.14 Å and none at 5.85 Å) lies 79 meV per Fe or Ni atom higher. An order that turns over less often, as with two layers up and two down, or unevenly, as with one spin in four, lies closer to parallel spins, at +43 meV per Fe or Ni atom with the full k-points, but isn't counted as the best other state. The list leaves out further states, from +103 up.", "It isn't a half-metal: the minority spin has a gap of 0.08 eV, but the Fermi level lies 0.13 eV above it."]}}